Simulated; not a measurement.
{"formula": "Ti6IrN", "space_group": "P-1", "property": "relaxed structure and formation energy", "method": {"name": "r²SCAN", "program": "dft", "known_error": "On alloys and other crystals with few anions or none in our tests, it missed measured formation enthalpies by 0.05 eV per atom and volumes by 1.5% on average. Its competing phases and elements may have used any of our builds. Put on one zero, their energies agreed within 0.13 meV per atom in nine of ten, but about one magnetic run in fifty ended in another state."}, "notes": ["A learned potential took the relaxation's first steps, and DFT finished it. No distortion of lower symmetry was looked for, except any that an order of spins or orbitals brings, so the crystal may be unstable against one.", "The values with spin–orbit coupling rest on a further run, with no atom moved. All the others leave it out.", "The hull is built from a list of measured and predicted phases of these elements, in the same method. Most of those were relaxed by a learned potential and then loosely by DFT, which in a few left the potential's cell as it was.", "In our tests the cohesive energies of 22 transition metals missed by 0.4 eV per atom on average, and a compound carries its elements' errors in proportion.", "The states at the Fermi level are averaged over about 0.1 eV.", "A label such as Ti1 counts that element's sites, in the structure's order.", "The formation energy is relative to ω-Ti (lower in r²SCAN than its usual form), fcc Ir and N₂ molecules.", "Our list of phases has no other structure of this formula, so none was compared."], "values": {"formation_energy_eV_per_atom": -0.802, "energy_above_hull_meV_per_atom": 52, "cohesive_energy_eV_per_atom": 5.8, "band_gap_eV": 0.0, "states_at_fermi_level_per_eV_per_atom": 0.65, "unenhanced_sommerfeld_coefficient_mJ_per_K2_per_mol_of_atoms": 1.52, "density_g_per_cm3": 6.9, "volume_Å3_per_atom": 14.84, "magnetic_order": "none", "formation_energy_with_spin_orbit_eV_per_atom": -0.802, "band_gap_with_spin_orbit_eV": 0.0, "states_at_fermi_level_with_spin_orbit_per_eV_per_atom": 0.65, "dimensions_of_bonding": 3, "is_polar": false, "nearest_neighbours_Å": {"Ti–N": 2.0, "Ti–Ir": 2.49}, "neighbours": {"Ti1": "1 N at 2.00 Å, 2 Ir at 2.49 and 3.29 Å and 10 Ti at 2.55 to 3.21 Å", "Ti2": "1 N at 2.06 Å, 11 Ti at 2.62 to 3.23 Å and 1 Ir at 2.64 Å", "Ti3": "1 N at 2.13 Å, 2 Ir at 2.78 and 2.88 Å and 12 Ti at 2.83 to 3.24 Å", "Ir": "10 Ti (8 at 2.49 to 2.88 and 2 at 3.29 Å)", "N": "6 Ti (2 at 2.00, 2 at 2.06 and 2 at 2.13 Å) [NTi₆ octahedron]"}, "lowest_mixture_of_other_formulas": [{"formula": "Ti3Ir", "space_group": "Pm-3n", "share_of_atoms": 0.5, "formation_energy_eV_per_atom": -0.614, "structure_is_from": "the Materials Project"}, {"formula": "Ti2N", "space_group": "P4_2/mnm", "share_of_atoms": 0.375, "formation_energy_eV_per_atom": -1.458, "structure_is_from": "the Materials Project"}, {"formula": "Ti", "share_of_atoms": 0.125}], "energy_above_that_mixture_meV_per_atom": 52}, "structure": {"cell": {"a": 4.643, "b": 5.254, "c": 5.344, "alpha": 97.25, "beta": 113.01, "gamma": 90.94}, "sites": [["Ti", "2i", 0.0957, 0.6171, 0.2456], ["Ti", "2i", 0.2715, 0.1727, 0.5311], ["Ti", "2i", 0.4363, 0.7081, 0.8413], ["Ir", "1a", 0, 0, 0], ["N", "1h", 0.5, 0.5, 0.5]], "relaxed_in": "r²SCAN", "before_relaxation": {"source": "a calculated one from the Alexandria database", "space_group": "P-1", "cell": {"a": 4.666, "b": 5.263, "c": 5.351, "alpha": 97.38, "beta": 112.67, "gamma": 91.05}, "sites": [["Ti", "2i", 0.0951, 0.6149, 0.2472], ["Ti", "2i", 0.2752, 0.171, 0.534], ["Ti", "2i", 0.437, 0.7094, 0.8425], ["Ir", "1a", 0, 0, 0], ["N", "1h", 0.5, 0.5, 0.5]]}}, "notes_on_the_results": {"notes": ["No lower state came from starting with parallel or opposed spins."]}, "run_times": {"relaxation_and_ground_state": ["The learned potential PET-MAD, first guess at the structure, which DFT may not use (8 atoms): 16 s on 4 vCPUs (AMD EPYC).", "r²SCAN single point, 3 runs (8 atoms): from 15 s (320 k-points, light settings) to 19 s (80 k-points, spin-polarised) on 4 vCPUs (AMD EPYC), summing to 50 s.", "r²SCAN single point, 9 runs: from 12 s (8 atoms, 320 k-points, spin-polarised, light settings) to 28 s (16 atoms, 160 k-points, spin-polarised, light settings) on 16 vCPUs (AMD EPYC), summing to 2.8 min.", "r²SCAN relaxation (8 atoms, 336 k-points, 7 steps): 19 s on 16 vCPUs (AMD EPYC).", "r²SCAN single point with band energies (8 atoms, 392 k-points, bands at 958 k-points): 18 s on 16 vCPUs (AMD EPYC).", "r²SCAN single point with density of states (8 atoms, 180 k-points, 1,440-point k-mesh for the density of states): 15 s on 16 vCPUs (AMD EPYC).", "r²SCAN+SOC single point with density of states (8 atoms, 180 k-points, 1,440-point k-mesh for the density of states): 70 s on 16 vCPUs (AMD EPYC).", "Together these used 81 vCPU-minutes."]}}